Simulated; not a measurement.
{"formula": "Ca3Ti5O12", "space_group": "C2/c", "property": "band gap and magnetic moments under pressure", "method": {"name": "r²SCAN+U (U = 1.4 eV on Ti), from cells of slightly less and more volume with the shape and atoms relaxed, at 0 K", "program": "dft", "known_error": "In our tests of r²SCAN on nine mostly stiff crystals without moments, the gap's dE/d ln V was on average 1.0 eV from the measured one and its dE/dP 7 meV per GPa, though a soft crystal's error per GPa can be many times that, and those tests say nothing of a magnet's slopes."}, "notes": ["The remaining notes are on the crystal's structure and ground state.", "The crystal's structure is within 0.1 Å of space group R-3c.", "r²SCAN+U can choose the wrong magnetic order, or give one to a crystal that really has none.", "A U can give moments to a compound with one d electron that really has none, as it does the metal SrVO₃, and VO₂, whose ions really pair.", "With a U, an order of the d orbitals can distort a crystal far more than it really does."], "caution": "The crystal's structure or ground state is in some doubt; see the notes after the results.", "structure": {"cell": {"a": 12.593, "b": 17.816, "c": 10.891, "beta": 125.3}, "sites": [["Ca", "4e", 0, 0.1244, 0.25], ["Ca", "4e", 0, 0.6251, 0.25], ["Ca", "8f", 0.0616, 0.1871, 0.6249], ["Ca", "8f", 0.1871, 0.437, 0.3758], ["Ti", "4a", 0, 0, 0], ["Ti", "4b", 0, 0.5, 0], ["Ti", "4c", 0.25, 0.25, 0], ["Ti", "4d", 0.25, 0.25, 0.5], ["Ti", "8f", 0.0621, 0.3118, 0.1254], ["Ti", "8f", 0.1888, 0.0624, 0.8743], ["Ti", "8f", 0.249, 0.1247, 0.2474], ["O", "8f", 0.0079, 0.4067, 0.1208], ["O", "8f", 0.0541, 0.2384, 0.4145], ["O", "8f", 0.08, 0.0992, 0.097], ["O", "8f", 0.086, 0.293, 0.9789], ["O", "8f", 0.1112, 0.0098, 0.4146], ["O", "8f", 0.1356, 0.4494, 0.7075], ["O", "8f", 0.1375, 0.1568, 0.8807], ["O", "8f", 0.1378, 0.4591, 0.9804], ["O", "8f", 0.1469, 0.0608, 0.6846], ["O", "8f", 0.1834, 0.2989, 0.8015], ["O", "8f", 0.2109, 0.3079, 0.3202], ["O", "8f", 0.233, 0.1473, 0.3976]], "relaxed_in": "r²SCAN+U (U = 1.4 eV on Ti)", "starting_structure": "a calculated one from the Alexandria database"}, "values": {"gap_slope_with_pressure_meV_per_GPa": -16.5, "gap_slope_with_log_volume_eV": 2.03, "least_direct_gap_slope_with_log_volume_eV": 2.09, "log_moment_slope_with_log_volume": 0.17, "hydrostatic_bulk_modulus_GPa": 123}, "ground_state": {"method": "r²SCAN+U", "program": "dft", "energy_above_hull_meV_per_atom": 9, "band_gap_eV": 1.47, "magnetic_order": "antiferromagnetic", "kind_of_order_is_decided_in_this_method": false}, "notes_on_the_results": {"notes": ["With 2% less and more volume (steps of 0.02 in ln V), and the shape and atoms relaxed, in the same magnetic order, the pressure changes by +2.58 and −2.35 GPa, which is a bulk modulus of 123 GPa. Each 1% of volume changes a by 0.33%, b by 0.33% and c by 0.32%, and the angles too.", "The r²SCAN+U gap changes by −42 meV when squeezed and by +39 meV when stretched, so dE/d ln V is 2.03 eV and dE/dP is −16.5 meV per GPa.", "The least direct gap changes by −44 meV when squeezed and by +39 meV when stretched, so its dE/d ln V is 2.09 eV and its dE/dP is −17.0 meV per GPa.", "The integral of the spin density's size, which is 0.11 μB per atom, changes by −0.36% when squeezed and by +0.32% when stretched, so d ln m/d ln V is 0.17.", "The remaining notes are on the crystal's structure and ground state.", "The crystal's relaxation began in space group Ia-3d with 80 atoms in the primitive cell, and didn't keep that symmetry.", "The magnetic order is undecided, since the lowest states are too close to rank with confidence."]}, "run_times": {"this_property": ["r²SCAN+U relaxation in a fixed cell, 9 runs (80 atoms, 48 k-points, spin-polarised): from 13 min (7 steps) to 32 min (6 steps) on 16 vCPUs, summing to 3.4 h.", "r²SCAN+U single point with band energies, 3 runs (80 atoms, 48 k-points, bands at 85 k-points, spin-polarised): 3.6 to 8.9 min each on 16 vCPUs, summing to 19 min.", "Together these used 59 vCPU-hours."]}}